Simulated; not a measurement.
{"formula": "Eu2BiVO6", "space_group": "Cmc2_1", "property": "electric field gradients and quadrupole couplings", "method": {"name": "r²SCAN", "program": "dft", "known_error": "In our tests on 74 crystals, none a known magnet or with a U, 83 quadrupole couplings lay typically 10% from the measured ones, but small ones can be far off, and in four salts with nearly degenerate d orbitals Fe's Mössbauer splittings were mostly 1.6 to 3 times too large."}, "notes": ["The gradients are for atoms at rest. Vzz is the tensor's principal value of largest size. A coupling is the size of eQVzz/h, for the isotope's tabulated quadrupole moment Q (Stone, IAEA, INDC(NDS)-0833, 2021, and for Bi arXiv:2503.19488). A site's number counts its element's sites in the structure's order. The gradients are calculated with harder PAW data than usual, which can change the gradients at elements other than Bi by about a tenth.", "Spin–orbit coupling is left out, which can move the gradients at and beside Eu and Bi. In our tests it moved some heavy elements' by next to nothing, and Bi's in Bi₂Se₃ by over half.", "We haven't compared a gradient at Eu with measurement, so the known error doesn't cover it.", "The gradients are those of the magnetic state, whose order, uneven filling of the orbitals or slight distortion can give a site a gradient or an asymmetry that the structure's symmetry forbids. Where it makes a site's atoms differ, the largest is given. An NQR line leaves out the hyperfine field of that order, which would split it.", "The remaining notes are on the crystal's structure and ground state.", "r²SCAN can make the volume of a compound of divalent Eu 5% too small.", "r²SCAN puts europium's filled 4f states too high, so the real gap may be much wider than r²SCAN's.", "r²SCAN can choose the wrong magnetic order, or give one to a crystal that really has none."], "caution": "Some of these results are doubtful; see the notes after them.", "structure": {"cell": {"a": 9.21, "b": 12.011, "c": 5.661}, "sites": [["Eu", "8b", 0.1929, 0.1088, 0], ["Bi", "4a", 0, 0.4112, 0.0212], ["V", "4a", 0, 0.1859, 0.4511], ["O", "4a", 0, 0.0508, 0.3306], ["O", "4a", 0, 0.1904, 0.7586], ["O", "8b", 0.1471, 0.4942, 0.7592], ["O", "8b", 0.1528, 0.2488, 0.3272]], "relaxed_in": "r²SCAN", "starting_structure": "a guess, made by putting other elements into another crystal's structure, and relaxing or resizing it with learned potentials"}, "values": {"sites": {"Eu": {"Vzz_1e21_V_per_m2": 9.77, "asymmetry": 1.0, "isotope": "151Eu", "quadrupole_coupling_size_MHz": 213, "highest_NQR_line_MHz": 56.5}, "Bi": {"Vzz_1e21_V_per_m2": -27.1, "asymmetry": 0.28, "Vzz_axis": "at 53° to its shortest bond (to O)", "isotope": "209Bi", "quadrupole_coupling_size_MHz": 276, "highest_NQR_line_MHz": 45.7}, "V": {"Vzz_1e21_V_per_m2": -3.47, "asymmetry": 0.74, "isotope": "51V", "quadrupole_coupling_size_MHz": 4.36, "highest_NQR_line_MHz": 0.88}, "O1": {"Vzz_1e21_V_per_m2": 0.49, "asymmetry": 0.12, "isotope": "17O", "quadrupole_coupling_size_MHz": 0.302, "highest_NQR_line_MHz": 0.09}, "O2": {"Vzz_1e21_V_per_m2": 1.35, "asymmetry": 0.47, "isotope": "17O", "quadrupole_coupling_size_MHz": 0.836, "highest_NQR_line_MHz": 0.241}, "O3": {"Vzz_1e21_V_per_m2": 4.78, "asymmetry": 0.92, "isotope": "17O", "quadrupole_coupling_size_MHz": 2.96, "highest_NQR_line_MHz": 0.792}, "O4": {"Vzz_1e21_V_per_m2": -1.29, "asymmetry": 0.73, "isotope": "17O", "quadrupole_coupling_size_MHz": 0.801, "highest_NQR_line_MHz": 0.222}}}, "ground_state": {"method": "r²SCAN", "program": "dft", "energy_above_hull_meV_per_atom": 52, "magnetic_order": "ferromagnetic"}, "notes_on_the_results": {"notes": ["By Löwdin's projections, Bi's p orbital along the axis of Vzz holds 0.65 electrons, and the two across it 0.51 each on average. These counts move charge from anions to cations, so they compare only between sites with like neighbours, and to about 0.03 electron. In our tests an imbalance of under 0.2 electron followed the gradient poorly.", "Where the asymmetry is near 1, Vzz's sign and axis say little."]}, "run_times": {"this_property": ["r²SCAN single point with electric field gradients (20 atoms, 120 k-points, spin-polarised, 800 eV cutoff): 3.5 min on 16 vCPUs (Intel Xeon).", "r²SCAN single point (20 atoms, 120 k-points, spin-polarised): 2.3 min on 16 vCPUs (Intel Xeon).", "Together these used 94 vCPU-minutes."]}}